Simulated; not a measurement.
{"material": "amorphous SiO₂/largely crystalline HfO₂ with an oxide layer of 75% Li and 25% Na", "family": "dipole layers between amorphous silica and largely crystalline hafnia", "design": {"dopant": "Li", "codopant": "Na", "share": 25}, "added_cations_1e14_per_cm2": {"Li": 5.44, "Na": 1.81}, "method": "Learned potentials made this structure. NEP89 quenched the two films, and PET-MAD relaxed them, and then, with every mass set to 25 u, melted the middle of the stack at 5000 K, held it at 3200 K for 4.5 ps, cooled it to 1400 K in 9 ps and then to 100 K, and relaxed it. r²SCAN at 500 eV (PAW, Γ point, dipole correction) then relaxed it for up to 12 steps, towards 0.12 eV/Å. Atoms tagged 0 stayed where the potentials put them, and those tagged 2 moved as one body. The undoped stacks' and crystalline oxides' values were calculated beforehand in the DFT code, with the same PAW files. A threshold shift is the vacuum step of a blank, which is the same stack with a layer of HfO₂, less this stack's.", "check_against_measurements": "This method missed its check: for six elements, differences between mean shifts were 0.32 V off, where 0.25 was allowed and predicting no change gives 0.44. That supports a large change's direction, and not its size. The other quantities are unchecked. No measured shift was compared for Li. No measured shift was compared for Na.", "limits": "There is no silicon channel, gate metal or fixed charge, and the layer was put at the interface by hand. The potentials have no explicit long-range electrostatics. PET-MAD's energies favour large dipoles more than r²SCAN's do, so it probably exaggerates differences between layers. The slab's free faces can set its gap. The melt's height is fixed by an assumed volume for each oxide, which the added thickness mostly repeats.", "note": "This is one small glass. Its step scatters from glass to glass by 0.6 to 1.2 V, depending on the layer, so only the mean of many is a prediction. A state's shares are as the DFT code divides it among the atoms, and another division would give other shares.", "zero_of_the_shifts": "The blank only adds HfO₂ to HfO₂, which should shift nothing, yet its vacuum step lies 0.26 ± 0.05 V from that of the stack with no layer, for an unknown cause. So the zero of these shifts is unsure by about that much, and those from the blank were mostly more negative than the measured ones.", "threshold_shift_of_all_cells_V": {"mean": -1.028, "standard_error": 0.078, "cells": 127, "mean_from_the_stack_with_no_layer": -0.762}, "r2SCAN": {"vacuum_step_hafnia_less_silica_eV": 0.377, "slab_gap_eV": 3.302, "highest_filled_state_shares": {"Si": 0.0, "O": 0.94, "Hf": 0.06, "Li": 0.0, "Na": 0.0}, "lowest_empty_state_shares": {"Si": 0.0, "O": 0.41, "Hf": 0.59, "Li": 0.0, "Na": 0.0}, "threshold_shift_V": -1.537, "largest_force_left_eV_per_angstrom": 0.056, "dopants": {"Li": {"effective_coordination_number": 3.13, "oxygen_bond_angstrom": 1.928, "share_of_its_oxygens_on_Si": 0.33, "share_of_its_oxygens_on_Hf": 0.87}, "Na": {"effective_coordination_number": 4.52, "oxygen_bond_angstrom": 2.341, "share_of_its_oxygens_on_Si": 0.78, "share_of_its_oxygens_on_Hf": 0.44}}, "Si_O_Si_bridges": 44, "oxygens_on_one_Si": 8, "O_O_bonds": 0}, "structure_from_the_learned_potentials": {"cell_angstrom": [10.5, 10.5, 28.0], "elements": "Si Si O O Si O Si O Si Si O O O O O O Si O O Si O O Si O O O O O Si O O O O Si O O Si Si O O Si O Si Si O O Si Si O O O O O O Si O O O O O O O Si O O Si O Si Si O O Si O O O O O O Hf O Hf O O O Hf O O O O O O O Hf O O Hf O O O Hf O Hf Hf Hf Hf O Hf O Hf Hf O Hf O O O O O Hf O O Hf Hf O O Hf Hf O O O O O O O O O Hf Hf O O O Hf O Hf Hf Li Li Li Li O Na Li Na O O Li O", "tags": "010100001110000111011110010011111110011000011100010101100011100111101110222111122111211111221222111121221221211221212112212121111211122211211112111111111111", "positions_angstrom": [[4.026, 0.804, 6.186], [7.847, 4.424, 11.316], [7.85, 9.579, 5.34], [7.796, 5.6, 10.088], [6.425, 9.243, 6.098], [7.815, 1.216, 8.554], [9.622, 6.257, 6.015], [5.628, 2.714, 8.833], [4.863, 7.567, 11.331], [2.46, 2.45, 10.768], [1.267, 5.72, 11.549], [0.784, 2.546, 5.495], [5.471, 4.987, 5.546], [0.204, 5.222, 5.315], [9.85, 6.064, 7.634], [5.909, 7.451, 10.024], [6.788, 1.943, 9.628], [1.832, 10.047, 9.7], [6.724, 6.075, 7.607], [6.453, 6.11, 9.263], [10.282, 4.495, 9.718], [3.564, 3.592, 10.402], [0.282, 4.437, 11.261], [9.876, 7.841, 5.668], [8.093, 5.905, 5.506], [5.163, 9.132, 11.804], [2.8, 4.302, 5.434], [1.184, 4.244, 7.508], [8.336, 8.095, 13.947], [5.899, 0.815, 10.389], [1.671, 6.214, 9.033], [2.102, 2.014, 9.26], [5.418, 3.419, 14.655], [4.558, 3.88, 9.142], [5.341, 5.101, 9.779], [3.598, 0.368, 7.719], [8.024, 10.09, 8.463], [1.798, 6.893, 10.504], [4.916, 6.623, 12.625], [4.524, 2.376, 6.03], [1.084, 0.961, 5.798], [5.212, 10.276, 5.714], [9.383, 9.387, 5.91], [8.63, 9.671, 11.47], [9.364, 4.477, 12.008], [2.956, 1.223, 11.679], [1.238, 4.073, 5.896], [2.177, 0.593, 8.508], [4.113, 4.438, 7.687], [5.164, 0.992, 12.986], [6.049, 7.687, 5.699], [3.304, 7.386, 10.756], [2.629, 0.649, 5.317], [8.181, 9.351, 9.903], [5.881, 0.097, 11.839], [6.734, 9.429, 7.7], [9.28, 9.691, 7.515], [1.032, 0.646, 7.386], [7.616, 2.979, 10.559], [1.188, 3.14, 11.521], [0.604, 7.996, 10.424], [10.432, 10.447, 5.217], [4.257, 4.004, 6.129], [7.49, 0.081, 12.151], [6.861, 4.648, 12.516], [1.022, 9.498, 11.038], [10.096, 10.318, 11.265], [0.467, 5.274, 8.528], [3.497, 1.165, 13.252], [8.63, 8.28, 12.317], [1.675, 9.166, 12.409], [6.55, 6.152, 6.013], [5.649, 9.886, 21.972], [8.114, 8.467, 20.629], [3.099, 10.01, 22.085], [1.539, 8.759, 16.176], [7.1, 7.078, 14.332], [0.331, 1.292, 20.03], [3.594, 3.297, 15.674], [0.122, 10.038, 22.128], [9.95, 1.463, 21.775], [4.34, 6.464, 17.728], [0.338, 8.326, 20.016], [1.919, 1.474, 16.316], [9.717, 4.801, 21.642], [4.068, 8.359, 15.932], [1.852, 6.847, 14.415], [9.641, 5.528, 16.615], [9.034, 8.218, 17.471], [0.357, 4.972, 19.918], [3.21, 6.667, 22.012], [8.139, 4.615, 20.458], [5.641, 1.534, 17.788], [0.714, 3.126, 21.921], [8.583, 6.493, 22.103], [6.87, 10.071, 20.402], [9.895, 2.998, 17.446], [3.171, 10.383, 14.173], [5.547, 5.099, 20.009], [2.754, 6.697, 16.139], [5.678, 1.411, 20.166], [5.184, 8.29, 17.828], [4.354, 8.35, 21.523], [2.043, 3.122, 20.396], [8.019, 10.021, 16.64], [2.866, 8.376, 20.109], [1.755, 10.073, 20.478], [6.921, 10.311, 18.409], [4.405, 1.163, 21.776], [0.63, 1.49, 17.807], [1.409, 6.736, 18.054], [9.776, 8.142, 21.68], [0.523, 6.553, 21.984], [5.575, 8.35, 19.858], [2.944, 4.915, 20.168], [9.859, 0.037, 17.183], [5.931, 1.854, 22.783], [5.738, 4.829, 17.985], [6.667, 8.4, 16.544], [8.801, 3.073, 22.484], [7.08, 6.442, 20.585], [0.536, 4.663, 17.762], [8.189, 0.983, 21.054], [4.392, 3.355, 17.565], [4.473, 5.05, 21.677], [8.065, 6.69, 16.524], [4.042, 5.413, 15.1], [1.942, 4.675, 16.303], [7.121, 1.294, 16.338], [3.63, 3.127, 21.846], [1.628, 10.146, 18.432], [8.051, 9.537, 14.633], [1.728, 3.105, 18.464], [5.702, 6.879, 21.959], [2.884, 1.258, 20.254], [1.837, 6.577, 20.414], [5.872, 5.272, 14.186], [4.505, 1.353, 16.019], [6.162, 4.406, 22.463], [6.8, 3.132, 18.291], [3.084, 10.312, 16.247], [7.133, 6.449, 18.432], [0.437, 8.6, 17.801], [6.991, 2.92, 21.544], [5.705, 8.38, 14.916], [0.714, 8.326, 14.38], [6.008, 1.678, 14.775], [0.178, 5.936, 14.918], [9.542, 7.394, 14.727], [9.166, 7.348, 9.547], [2.888, 8.537, 13.576], [2.898, 5.344, 13.097], [6.679, 5.233, 16.141], [4.345, 10.143, 17.875], [8.127, 2.902, 17.009], [3.012, 2.57, 13.851]]}, "structure_after_r2SCAN": {"cell_angstrom": [10.5, 10.5, 28.0], "elements": "Si Si O O Si O Si O Si Si O O O O O O Si O O Si O O Si O O O O O Si O O O O Si O O Si Si O O Si O Si Si O O Si Si O O O O O O Si O O O O O O O Si O O Si O Si Si O O Si O O O O O O Hf O Hf O O O Hf O O O O O O O Hf O O Hf O O O Hf O Hf Hf Hf Hf O Hf O Hf Hf O Hf O O O O O Hf O O Hf Hf O O Hf Hf O O O O O O O O O Hf Hf O O O Hf O Hf Hf Li Li Li Li O Na Li Na O O Li O", "tags": "010100001110000111011110010011111110011000011100010101100011100111101110222111122111211111221222111121221221211221212112212121111211122211211112111111111111", "positions_angstrom": [[4.026, 0.804, 6.186], [7.942, 4.426, 11.25], [7.85, 9.579, 5.34], [7.878, 5.589, 10.019], [6.425, 9.243, 6.098], [7.815, 1.216, 8.554], [9.622, 6.257, 6.015], [5.628, 2.714, 8.833], [5.001, 7.644, 11.306], [2.529, 2.491, 10.766], [1.384, 5.69, 11.567], [0.784, 2.546, 5.495], [5.471, 4.987, 5.546], [0.204, 5.222, 5.315], [9.85, 6.064, 7.634], [6.015, 7.504, 9.982], [6.816, 1.967, 9.604], [1.957, 10.021, 9.692], [6.724, 6.075, 7.607], [6.52, 6.133, 9.252], [10.359, 4.472, 9.738], [3.549, 3.685, 10.346], [0.374, 4.422, 11.282], [9.876, 7.841, 5.668], [8.093, 5.905, 5.506], [5.226, 9.226, 11.788], [2.8, 4.302, 5.434], [1.184, 4.244, 7.508], [8.801, 8.282, 13.799], [5.969, 0.802, 10.337], [1.654, 6.245, 9.051], [2.116, 2.0, 9.285], [5.894, 3.699, 14.671], [4.598, 3.921, 9.136], [5.401, 5.133, 9.766], [3.598, 0.368, 7.719], [8.024, 10.09, 8.463], [1.912, 6.879, 10.532], [5.196, 6.728, 12.578], [4.524, 2.376, 6.03], [1.084, 0.961, 5.798], [5.212, 10.276, 5.714], [9.383, 9.387, 5.91], [8.791, 9.792, 11.387], [9.435, 4.476, 11.987], [3.173, 1.367, 11.699], [1.238, 4.073, 5.896], [2.177, 0.593, 8.508], [4.113, 4.438, 7.687], [5.432, 1.174, 12.919], [6.049, 7.687, 5.699], [3.427, 7.367, 10.774], [2.629, 0.649, 5.317], [8.252, 9.377, 9.884], [6.008, 0.158, 11.809], [6.734, 9.429, 7.7], [9.28, 9.691, 7.515], [1.032, 0.646, 7.386], [7.684, 2.981, 10.514], [1.236, 3.102, 11.54], [0.779, 8.031, 10.585], [10.432, 10.447, 5.217], [4.257, 4.004, 6.129], [7.617, 0.112, 12.11], [6.946, 4.72, 12.407], [1.159, 9.579, 11.074], [10.238, 10.445, 11.129], [0.467, 5.274, 8.528], [3.797, 1.459, 13.243], [8.93, 8.371, 12.151], [1.795, 9.433, 12.481], [6.55, 6.152, 6.013], [6.417, 10.312, 21.808], [8.883, 8.893, 20.466], [3.867, 10.436, 21.921], [2.103, 9.086, 16.044], [7.466, 7.426, 14.172], [1.084, 1.67, 19.865], [4.082, 3.567, 15.671], [0.89, 10.464, 21.964], [10.719, 1.889, 21.611], [4.982, 6.813, 17.619], [1.099, 8.765, 19.855], [2.581, 1.944, 16.244], [10.486, 5.227, 21.478], [4.64, 8.746, 15.902], [2.393, 7.178, 14.329], [10.226, 5.899, 16.562], [9.691, 8.586, 17.23], [1.112, 5.411, 19.786], [3.978, 7.093, 21.849], [8.907, 5.041, 20.294], [6.343, 1.875, 17.63], [1.482, 3.552, 21.758], [9.352, 6.919, 21.939], [7.638, 10.497, 20.238], [10.502, 3.38, 17.327], [3.455, 10.726, 14.2], [6.33, 5.467, 19.86], [3.312, 7.078, 16.056], [6.446, 1.837, 20.002], [5.851, 8.625, 17.722], [5.122, 8.775, 21.36], [2.812, 3.548, 20.232], [8.69, 10.386, 16.439], [3.634, 8.802, 19.945], [2.523, 10.499, 20.315], [7.696, 10.743, 18.246], [5.174, 1.589, 21.612], [1.241, 1.908, 17.699], [2.068, 7.133, 17.922], [10.544, 8.568, 21.516], [1.292, 6.979, 21.82], [6.353, 8.761, 19.712], [3.712, 5.34, 20.005], [10.523, 0.41, 17.064], [6.699, 2.279, 22.62], [6.362, 5.167, 17.844], [7.289, 8.807, 16.389], [9.569, 3.499, 22.32], [7.848, 6.867, 20.422], [1.13, 5.054, 17.674], [8.957, 1.409, 20.89], [5.017, 3.679, 17.499], [5.241, 5.476, 21.514], [8.66, 7.031, 16.387], [4.554, 5.72, 15.087], [2.452, 5.04, 16.174], [7.751, 1.627, 16.1], [4.398, 3.553, 21.683], [2.372, 10.551, 18.212], [8.803, 9.766, 14.448], [2.355, 3.518, 18.338], [6.47, 7.305, 21.796], [3.652, 1.684, 20.091], [2.605, 7.003, 20.251], [6.293, 5.544, 14.143], [5.085, 1.628, 15.934], [6.93, 4.832, 22.3], [7.48, 3.502, 18.074], [3.658, 10.659, 16.302], [7.768, 6.86, 18.264], [1.054, 9.005, 17.674], [7.759, 3.346, 21.38], [6.205, 8.712, 14.854], [1.131, 8.612, 14.237], [6.498, 1.977, 14.638], [0.782, 6.204, 14.87], [9.983, 7.464, 14.49], [9.256, 7.319, 10.016], [3.221, 8.942, 13.515], [3.259, 5.457, 13.094], [7.295, 5.552, 16.002], [5.068, 10.499, 17.832], [8.75, 3.308, 16.739], [3.47, 2.938, 13.76]]}, "run_times": ["melt and quench of 2 cells with the learned potential PET-MAD, 64 runs (156 atoms): 2,222 to 4,991 s each on 4 vCPUs (AMD EPYC, Intel Xeon).", "r²SCAN relaxation, 127 runs (156 atoms): 95 to 758 s each on 16 vCPUs (AMD EPYC, Intel Xeon).", "HSE06 single point, 4 runs (156 atoms): 324 to 595 s each on 16 vCPUs (AMD EPYC, Intel Xeon)."]}